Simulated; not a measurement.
{"formula": "Nb2C", "space_group": "Pnma", "property": "relaxed structure and ground state", "method": {"name": "r²SCAN+D3", "program": "dft", "in_general": "The crystal is relaxed with density functional theory in a plane-wave PAW code, using r²SCAN+D3, with spin. That is r²SCAN, a meta-GGA functional, with the D3(BJ) correction for dispersion forces. DFT starts from a learned potential's guess (PET-MAD or PET-OMat) where that lies near the starting structure, and from the starting structure too where the guess goes far. A few collinear magnetic orders are tried wherever a moment survives, and the relaxation keeps the starting symmetry unless such an order lowers it. All this is at 0 K, for perfectly ordered crystals, without zero-point energy, spin–orbit coupling or a Hubbard U. D3 adds an attraction between pairs of atoms, whose strength goes by their elements and their numbers of neighbours. It is used with Becke–Johnson damping and without its three-body term. D4 has one, but its pair terms differ too, since they depend on charges and have other fitted numbers. In the binding between layers, chains or molecules, that difference outweighed the triples in about half of 38 crystals that we compared. For some elements the pairs' strength can change abruptly with the number of neighbours, which put steps of up to 75 meV per atom in the energies of their measured crystals as we scaled the cells. Such steps turned up with Cr, Mn, Fe, Co, Ni, Ge, Mo, Tc, Ru, Pd, In, Sn, W, Re, Tl and Pb, though seldom with some of them.", "caveats": ["This is the form with its C ordered in Pnma. Other orderings have been reported."]}, "values": {"volume_Å3_per_atom": 13.9, "density_g_per_cm3": 7.88, "formation_energy_eV_per_atom": -0.592, "band_gap_eV": 0.0, "magnetic_order": "none"}, "structure": {"cell": {"a": 10.929, "b": 3.08, "c": 4.955}, "sites": [["Nb", "4c", 0.046, 0.25, 0.2469], ["Nb", "4c", 0.2033, 0.25, 0.7341], ["C", "4c", 0.3757, 0.25, 0.49]], "relaxed_in": "r²SCAN+D3", "starting_structure": "a calculated one from the Materials Project", "before_relaxation": {"space_group": "Pnma", "cell": {"a": 11.036, "b": 3.106, "c": 4.992}, "sites": [["Nb", "4c", 0.0463, 0.25, 0.2464], ["Nb", "4c", 0.203, 0.25, 0.7335], ["C", "4c", 0.3755, 0.25, 0.4896]]}}, "notes_on_the_results": {"notes": ["Relaxed Nb₂C: space group Pnma, 12 atoms in the primitive cell, 13.90 Å³ per atom, 7.88 g/cm³", "Neighbours: Nb1 has 3 C (2 at 2.17 and 1 at 2.20 Å) and 12 Nb at 2.96 to 3.14 Å. Nb2 has 3 C (2 at 2.17 and 1 at 2.24 Å) and 12 Nb at 2.96 to 3.14 Å. C has 6 Nb (4 at 2.17, 1 at 2.20 and 1 at 2.24 Å) [CNb₆ octahedron].", "Formation energy: −0.592 eV per atom, from bcc Nb (space group Im-3m) and graphite (space group P6_3/mmc).", "Magnetism: no moments. No lower state came from starting with parallel spins.", "Band gap (r²SCAN+D3): none, so it is a metal. Its electrons could fill whole bands, but these overlap the next by at least 0.70 eV. The density of states at the Fermi level, averaged over about 0.1 eV, is 0.20 per eV per atom."]}, "run_times": {"this_calculation": ["r²SCAN+D3 single point, 4 runs (12 atoms): from 12 s (64 k-points, spin-polarised) to 23 s (216 k-points, spin-polarised, light settings) on 4 vCPUs (Intel Xeon), summing to 68 s.", "r²SCAN+D3 single point (12 atoms, 576 k-points): 8 s on 16 vCPUs (AMD EPYC).", "r²SCAN+D3 relaxation (12 atoms, 240 k-points, 6 steps): 15 s on 16 vCPUs (AMD EPYC).", "r²SCAN+D3 single point with band energies (12 atoms, 264 k-points, bands at 246 k-points): 12 s on 16 vCPUs (Intel Xeon).", "s-dftd3, D3 dispersion energies at several volumes (12 atoms): 1 s on 4 vCPUs (Intel Xeon).", "Together these used 14 vCPU-minutes."]}}